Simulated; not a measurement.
{"formula": "Fe(CO3)(O2)", "space_group": "P1", "property": "effective masses", "method": {"name": "r²SCAN+U+rVV10 without spin–orbit coupling or phonons, as the bare bands' conductivity masses, averaged over each edge's carriers at 300 K", "program": "The DFT code and BoltzTraP2 26.3.1"}, "notes": ["A carrier's mass is the harmonic mean over directions.", "The distance to the next band is the least at one k-point, among the states within 0.1 eV of the edge.", "The moments are held in their order, which a real crystal may have lost at 300 K. Another order, even of nearly the same energy, can halve or double a heavy mass.", "Values are capped at 50 mₑ. A heavier mass is only rough, and the interpolation's noise can make it far too light.", "These masses can depend strongly on the U, and with the same U two codes differed by a quarter in one of our tests. Real carriers in such a crystal may hop as small polarons, which are left out.", "The remaining notes are on the crystal's structure and ground state.", "In our tests on oxides, the gap in r²SCAN with a U missed measured ones by 0.5 eV on average, and was about as often too wide as too narrow.", "r²SCAN+U+rVV10 can choose the wrong magnetic order, or give one to a crystal that really has none."], "caution": "Some of these results are doubtful; see the notes after them.", "structure": {"cell": {"a": 3.808, "b": 4.425, "c": 4.564, "alpha": 82.5, "beta": 78.27, "gamma": 88.47}, "sites": [["Fe", "1a", 0, 0, 0], ["C", "1a", 0.4916, 0.4894, 0.0027], ["O", "1a", 0.0568, -0.0061, 0.5478], ["O", "1a", 0.2974, 0.3828, 0.8462], ["O", "1a", 0.4948, 0.7866, 1.0041], ["O", "1a", 0.681, 0.3273, 0.1605], ["O", "1a", 0.8998, 0.7897, 0.4408]], "relaxed_in": "r²SCAN+U+rVV10 (U = 2.5 eV on Fe)", "starting_structure": "a calculated one from the Alexandria database"}, "values": {"electron_mass_mₑ": 18, "electron_masses_by_direction_mₑ": {"at 4° from [1−11]": 11, "at 18° from [111]": 14, "at 13° from [10−1]": "over 50"}, "electron_density_of_states_mass_mₑ": 15, "effective_density_of_conduction_states_at_300_K_per_cm3": 1.4e+21, "distance_to_the_next_conduction_band_of_its_spin_eV": 0.41, "hole_mass_mₑ": 12, "hole_masses_by_direction_mₑ": {"at 9° from [101]": 6.3, "at 15° from [1−1−1]": 18, "at 13° from [11−1]": 35}, "hole_density_of_states_mass_mₑ": 16, "effective_density_of_valence_states_at_300_K_per_cm3": 1.6e+21, "distance_to_the_next_valence_band_of_its_spin_eV": 0.1}, "ground_state": {"method": "r²SCAN+U+rVV10", "program": "dft", "energy_above_hull_meV_per_atom": 165, "magnetic_order": "antiferromagnetic"}, "notes_on_the_results": {"notes": ["Electrons: 10.8 mₑ at 4° from [1−11], 14.0 at 18° from [111] and 210 at 13° from [10−1], with a harmonic mean of 17.8. Their density-of-states mass, with all bands and valleys, is 14.8 mₑ. At the edge's own wavevector, the next band of its spin lies 0.57 eV higher. Among the states within 0.1 eV of the edge, that vertical distance falls to about 0.41 eV.", "The gap of these bands, 1.55 eV, is well under HSE06's, 2.96, but HSE06 can overstate the gaps of such compounds, so either may be the nearer.", "The magnetic cell is twice as large as the crystal's primitive cell. That folds the bands, so the next band can be the same one, brought from another wavevector.", "The remaining notes are on the crystal's structure and ground state.", "The crystal's relaxation moved far from the starting structure.", "The crystal's strongest bonds, judged by their lengths, formed layers before its relaxation, and now form a three-dimensional network."], "on_the_method": {"known_error": "We have no test on magnets or on bands as narrow as its electrons' and holes', whose masses depend strongly on the functional and the U, and whose real carriers often hop as small polarons."}}, "run_times": {"this_property": ["r²SCAN+U+rVV10 single point with band energies, 5 runs (14 atoms, 280 k-points, spin-polarised): from 28 s (bands at 1 k-point) to 51 s (bands at 320 k-points) on 16 vCPUs (AMD EPYC), summing to 3.7 min.", "BoltzTraP2, band interpolation and Boltzmann transport (14 atoms, 8 bands, 465 irreducible k-points): 6 s on 4 vCPUs (AMD EPYC).", "Together these used 60 vCPU-minutes."]}}